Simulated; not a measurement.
{"fragment": "H2O", "formula": "H2O", "covered_by": "CH2CHCH2*, 3 in the cell, or 2.9 a nm²", "face": "Ru(0001)", "about": "Part of a network of reactions for the thermal atomic layer deposition of Ru on itself. The slab was cut from the crystal at rev-vdW-DF2's lattice (a = 2.711, c = 4.276 Å), and is 6.4 Å thick, with its lowest 50% of atoms held. In rev-vdW-DF2's tests of this slab with Cl, CO and an adatom, a finer k-mesh than the energies' moved an energy of adsorption by up to 0.01 eV (0.5%), a wider cell (where the site was the same) by 0.01 eV (0.6%), and more held layers by 0.07 eV (3.3%), where the percentages are of those energies' mean size.", "method": "Plane-wave PAW DFT in our DFT code. rev-vdW-DF2 made the structures and vibrations, from starts that learned potentials proposed, and r²SCAN+rVV10, optB88-vdW and RPBE are single points on those structures. optB88-vdW is close kin to rev-vdW-DF2, so their agreement shows little. RPBE has no dispersion, so it binds large fragments too weakly, to the slab and to each other. A star marks what is adsorbed. Energies are electronic, with no zero-point energy unless they say so. PET-MAD ran with D3 dispersion. The slab is Ru64, with its lowest 32 atoms held, in a cell of 1.02 nm² by 22.5 Å, with a dipole correction. Its k-mesh is 2×2 shifted for structures and 3×3 shifted for energies, which are extrapolated from a Gaussian smearing of 0.2 eV. Each energy had a search for lower electronic states. rev-vdW-DF2's also tested for a magnet, and the other methods have spin only where it found one. In a bond or a structure the slab's atoms are marked (s) and the layer's (l), and z is from the slab's highest atom under the layer alone. Atoms count as bonded within 1.22 times the sum of their covalent radii plus 0.1 Å, and hollows of different stacking aren't told apart. Wavenumbers are with the slab held still, so by the reduced mass the stretch of a bond to one of its atoms is too low, by up to about half where that atom is much the lighter. The layer is held still too, so the stretch of a heavy atom's bond to one of its light atoms can be several times too low. The layer's copies are spectators, and whatever the equation names is added to them. Every structure has that same count, which stay whole on the slab but are arranged anew, and its energy is taken against the layer alone, as its own search arranged it, which needn't be the lowest way. What is added can squeeze the spectators into the rest of a small cell, which can cost more than on a wide face at this coverage. Only a metal atom that is added, bare or in a complex, may bond to spectators, and not if one of its ligands is their like. Any other bond to one counts as another species, and so as another step. Whether such a layer would form, or last at a process's temperature, isn't tested here.", "the_layer_alone_in_rev-vdW-DF2": {"copies_by_their_bonds": {"C to 1 Ru (×3)": 2, "C to 1 Ru; C to 2 Ru (×2)": 1}}, "known_errors": ["Against 9 binding energies of H, O and small molecules on Ru, Rh and Ir, derived from measurements, the mean absolute error was 0.33 eV (29% of the mean size) in rev-vdW-DF2, 0.49 (43%) in r²SCAN+rVV10, 0.33 (29%) in optB88-vdW and 0.29 (25%) in RPBE. In rev-vdW-DF2, all of them were too strong. RPBE's error is mostly that of NH₃ and two alkanes, which it binds too weakly or not at all. In rev-vdW-DF2, 7 differences between them of over 0.2 eV (0.61 on average) were 25% off, and 100% had the right sign. So rev-vdW-DF2 missed our pass mark (0.2 eV and 25%, with differences under 50% off and 85% right in sign). Trends between faces are barely tested. No measured case had a halogen, a precursor or a large ligand, or was on Mo or a compound.", "That check is of clean faces. Among spectators only two values were checked, water's binding among O on Ru and CO's barrier to burning among O on Rh (with 0.44 of a layer, against the measured 0.5), and the mean absolute error was 0.18 eV (20% of the mean size) in rev-vdW-DF2, 0.33 (37%) in r²SCAN+rVV10, 0.18 (21%) in optB88-vdW and 0.27 (30%) in RPBE. These are too few for a pass.", "A lower arrangement may exist. A fragment that is no step's reactant has seldom had such a start.", "Of 161 random states and tops on covered faces, a search twice as long from another seed found one lower by over 0.1 eV for 29 (18%), by 1.12 eV at most, and only a higher one for 25. It found one for 1 of the 2 that had none.", "In 14 random cases with no spin in the narrower cells, VASP's r²SCAN+rVV10 gave the saddles' heights over their two ends within 0.008 eV of this program's on average (1.0% of their mean size), and 0.04 eV at worst."], "search": "The learned potential PET-MAD relaxed 72 starts, and then 32 changes to the lowest. Another learned potential relaxed the lowest again. DFT relaxed 5 of the proposed structures.", "reaction": "H2O(g) → H2O*", "its_energy_eV": {"covered": {"rev-vdW-DF2": -0.45, "r²SCAN+rVV10": -0.57, "optB88-vdW": -0.44, "RPBE": 0.15, "range": "0.72 eV, 179% of their mean size (0.13 eV without RPBE)", "signs": "differ, but only by RPBE's"}, "clean": {"rev-vdW-DF2": -0.61, "r²SCAN+rVV10": -0.74, "optB88-vdW": -0.61, "RPBE": -0.17}}, "rise_from_the_clean_face_eV": {"rev-vdW-DF2": 0.16, "r²SCAN+rVV10": 0.17, "optB88-vdW": 0.17, "RPBE": 0.32, "range": "0.16 eV, 78% of their mean size (0.01 eV without RPBE)", "signs": "agree"}, "in_rev-vdW-DF2": {"bonded": "no bond to the slab", "bonded_on_the_clean_face": "O to 1 Ru", "bonds_to_the_slab_Å": "none, and the nearest contact is 2.41 Å", "own_bonds_Å": {"O1–H2": 0.98, "O1–H3": 0.99}, "bader_charge_e": -0.03, "bader_charges_e": {"O1": -1.11, "H2": 0.54, "H3": 0.54}, "work_function_eV": {"the_layer_alone": 3.92, "with_it": 3.9}, "wavenumbers_cm-1": "98 132 161 173 415 501 1529 3391 3525", "to_the_nearest_spectators_Å": ["O1–H(l) 2.50", "H2–H(l) 2.52", "H3–H(l) 2.85"], "structure_Å": "O1 0.00 0.00 2.36; H2 0.88 -0.44 2.38; H3 -0.64 -0.75 2.26; H(l) -0.47 2.44 2.62; H(l) 3.31 0.11 2.08; H(l) -0.21 -3.54 2.59"}, "notes": ["H2O* is bound differently on the clean face (O to 1 Ru), so the two faces' values are of unlike states."], "run_times": ["a search for a fragment's layers with the learned potential PET-MAD (136 atoms): 3,846 s on 16 vCPUs (AMD EPYC).", "anneals by molecular dynamics, and relaxations with a learned potential, and not DFT (88 atoms): 125 s on one shared H100.", "relaxations with a learned potential, and not DFT, 2 runs (88 to 91 atoms): 2 s each on one shared H100.", "rev-vdW-DF2 relaxation of a slab in our DFT code, 9 runs (88 to 91 atoms): 64 to 426 s each on 16 vCPUs (AMD EPYC, Intel Xeon).", "rev-vdW-DF2 single point on a slab in our DFT code, with a search for lower electronic states, 4 runs (88 to 91 atoms): 33 to 490 s each on 16 vCPUs (AMD EPYC).", "a search for a fragment's poses with the learned potential PET-MAD (67 atoms): 61 s on 16 vCPUs (AMD EPYC).", "a search for a fragment's poses among spectators with the learned potential PET-MAD (91 atoms): 379 s on 16 vCPUs (AMD EPYC).", "r²SCAN+rVV10 single point on a slab in our DFT code, with a search for lower electronic states, 2 runs (88 to 91 atoms): 179 to 486 s each on 16 vCPUs (Intel Xeon).", "optB88-vdW single point on a slab in our DFT code, with a search for lower electronic states, 2 runs (88 to 91 atoms): 63 to 106 s each on 16 vCPUs (AMD EPYC, Intel Xeon).", "RPBE single point on a slab in our DFT code, with a search for lower electronic states, 2 runs (88 to 91 atoms): 36 to 78 s each on 16 vCPUs (AMD EPYC, Intel Xeon).", "rev-vdW-DF2 force constants of an adsorbate by finite differences in our DFT code (91 atoms): 324 s on 16 vCPUs (Intel Xeon)."]}